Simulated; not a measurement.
{"formula": "Tl4La3YS8", "space_group": "R-3m", "property": "effective masses", "method": {"name": "r²SCAN+rVV10 without spin–orbit coupling or phonons, as the bare bands' conductivity masses, averaged over each edge's carriers at 300 K", "program": "The DFT code and BoltzTraP2 26.3.1", "known_error": "In our tests against HSE06 with spin–orbit coupling, r²SCAN's mean masses were 8% off for the electrons of 12 semiconductors and 13% off for the holes of nine, which were mostly too light."}, "notes": ["A carrier's mass is the harmonic mean over directions.", "The distance to the next band is the least at one k-point, among the states within 0.1 eV of the edge.", "The calculated cell is nearly 4 copies of a smaller one. That folds the bands, so the next band can be the same one, brought from another wavevector.", "The remaining notes are on the crystal's structure and ground state.", "The gap in r²SCAN+rVV10 is typically 20 to 30% too narrow, by our tests."], "structure": {"cell": {"a": 8.378, "c": 22.166}, "sites": [["Tl", "3a", 0, 0, 0], ["Tl", "9e", 0.5, 0, 0], ["La", "9d", 0.5, 0, 0.5], ["Y", "3b", 0, 0, 0.5], ["S", "6c", 0, 0, 0.2366], ["S", "18h", 0.1608, 0.8392, 0.5683]], "relaxed_in": "r²SCAN+rVV10", "starting_structure": "a calculated one from the Alexandria database"}, "values": {"electron_mass_mₑ": 1.3, "electron_masses_by_direction_mₑ": {"in the ab plane": 1.1, "along c": 3.1}, "electron_density_of_states_mass_mₑ": 1.4, "effective_density_of_conduction_states_at_300_K_per_cm3": 4.2e+19, "distance_to_the_next_conduction_band_eV": 0.07, "hole_mass_mₑ": 0.43, "hole_masses_by_direction_mₑ": {"in the ab plane": 0.61, "along c": 0.27}, "hole_density_of_states_mass_mₑ": 0.45, "effective_density_of_valence_states_at_300_K_per_cm3": 7.5e+18, "distance_to_the_next_valence_band_eV": 0.38}, "ground_state": {"method": "r²SCAN+rVV10", "program": "dft", "energy_above_hull_meV_per_atom": 17, "magnetic_order": "none"}, "run_times": {"this_property": ["r²SCAN+rVV10 single point with band energies, 6 runs (16 atoms, 25 k-points): from 9 s (bands at 161 k-points) to 38 s (bands at 320 k-points) on 16 vCPUs, summing to 2.7 min.", "BoltzTraP2, band interpolation and Boltzmann transport (16 atoms, 9 bands, 326 irreducible k-points): 9 s on 4 vCPUs (Intel Xeon).", "Together these used 44 vCPU-minutes."]}}